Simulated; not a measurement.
{"fragment": "O", "formula": "O", "covered_by": "O*, 16 in the cell, or 10.9 a nm²", "face": "θ-CuAl₂(001)", "about": "Part of a network of reactions for the thermal atomic layer deposition of CuAl2 on itself. The slab was cut from the crystal at rev-vdW-DF2's lattice (a = 6.044, c = 4.870 Å), and is 7.1 Å thick, with its lowest 55% of atoms held and Al outermost. In rev-vdW-DF2 it had the lowest surface energy of 29 endings of 9 low-index faces that aren't polar, each in its smallest cell, at chemical potentials midway between those of the film's equilibria with its two neighbouring solids. In rev-vdW-DF2's tests of this slab with Cl, CO and an adatom, a finer k-mesh than the energies' moved an energy of adsorption by up to 0.07 eV (5.8%), a wider cell (where the site was the same) by 0.02 eV (1.8%), and more held layers by 0.10 eV (8.0%), where the percentages are of those energies' mean size. The film is taken to be this form of the crystal, though it may grow in another, or be amorphous.", "method": "Plane-wave PAW DFT in our DFT code. rev-vdW-DF2 made the structures and vibrations, from starts that learned potentials proposed, and r²SCAN+rVV10, optB88-vdW and RPBE are single points on those structures. optB88-vdW is close kin to rev-vdW-DF2, so their agreement shows little. RPBE has no dispersion, so it binds large fragments too weakly, to the slab and to each other. A star marks what is adsorbed. Energies are electronic, with no zero-point energy unless they say so. PET-MAD ran with D3 dispersion. The slab is Al64Cu24, with its lowest 48 atoms held, in a cell of 1.46 nm² by 22.5 Å, with a dipole correction. Its k-mesh is 3×3 for structures and 3×3 for energies, which are extrapolated from a Gaussian smearing of 0.2 eV. Each energy had a search for lower electronic states. rev-vdW-DF2's also tested for a magnet, and the other methods have spin only where it found one. In a bond or a structure the slab's atoms are marked (s) and the layer's (l), and z is from the slab's highest atom under the layer alone. Atoms count as bonded within 1.22 times the sum of their covalent radii plus 0.1 Å, and hollows of different stacking aren't told apart. Wavenumbers are with the slab held still, so by the reduced mass the stretch of a bond to one of its atoms is too low, by up to about half where that atom is much the lighter. The layer is held still too, so the stretch of a heavy atom's bond to one of its light atoms can be several times too low. The layer's copies are spectators, and whatever the equation names is added to them. Every structure has that same count, which stay whole on the slab but are arranged anew, and its energy is taken against the layer alone, as its own search arranged it, which needn't be the lowest way. What is added can squeeze the spectators into the rest of a small cell, which can cost more than on a wide face at this coverage. Only a metal atom that is added, bare or in a complex, may bond to spectators, and not if one of its ligands is their like. Any other bond to one counts as another species, and so as another step. Whether such a layer would form, or last at a process's temperature, isn't tested here.", "the_layer_alone_in_rev-vdW-DF2": {"copies_by_their_bonds": {"O to 3 Al": 11, "O to 2 Al": 4, "O to 2 Al and 1 Cu": 1}, "it_rebuilds_the_face": "It moves atoms of the slab by up to about 1.8 Å."}, "known_errors": ["Against 9 binding energies of H, O and small molecules on Ru, Rh and Ir, derived from measurements, the mean absolute error was 0.33 eV (29% of the mean size) in rev-vdW-DF2, 0.49 (43%) in r²SCAN+rVV10, 0.33 (29%) in optB88-vdW and 0.29 (25%) in RPBE. In rev-vdW-DF2, all of them were too strong. RPBE's error is mostly that of NH₃ and two alkanes, which it binds too weakly or not at all. In rev-vdW-DF2, 7 differences between them of over 0.2 eV (0.61 on average) were 25% off, and 100% had the right sign. So rev-vdW-DF2 missed our pass mark (0.2 eV and 25%, with differences under 50% off and 85% right in sign). Trends between faces are barely tested. No measured case had a halogen, a precursor or a large ligand, or was on Mo or a compound.", "That check is of clean faces. Among spectators only two values were checked, water's binding among O on Ru and CO's barrier to burning among O on Rh (with 0.44 of a layer, against the measured 0.5), and the mean absolute error was 0.18 eV (20% of the mean size) in rev-vdW-DF2, 0.33 (37%) in r²SCAN+rVV10, 0.18 (21%) in optB88-vdW and 0.27 (30%) in RPBE. These are too few for a pass.", "A lower arrangement may exist. A fragment that is no step's reactant has seldom had such a start.", "Of 161 random states and tops on covered faces, a search twice as long from another seed found one lower by over 0.1 eV for 29 (18%), by 1.12 eV at most, and only a higher one for 25. It found one for 1 of the 2 that had none.", "In 14 random cases with no spin in the narrower cells, VASP's r²SCAN+rVV10 gave the saddles' heights over their two ends within 0.008 eV of this program's on average (1.0% of their mean size), and 0.04 eV at worst."], "search": "The learned potential PET-MAD relaxed 56 starts, and then 32 changes to the lowest. Some were set aside, as one of the slab's atoms left its site (2 starts); two spectators came within bonding distance (1 start). Another learned potential relaxed the lowest again. DFT relaxed 3 of the proposed structures.", "reaction": "H2O(g) → O* + H2(g)", "its_energy_eV": {"covered": {"rev-vdW-DF2": -2.71, "r²SCAN+rVV10": -3.0, "optB88-vdW": -2.98, "RPBE": -2.12, "range": "0.88 eV, 33% of their mean size (0.29 eV without RPBE)", "signs": "agree"}, "clean": {"rev-vdW-DF2": -2.11, "r²SCAN+rVV10": -2.21, "optB88-vdW": -2.29, "RPBE": -1.74}}, "rise_from_the_clean_face_eV": {"rev-vdW-DF2": -0.6, "r²SCAN+rVV10": -0.78, "optB88-vdW": -0.69, "RPBE": -0.38, "range": "0.40 eV, 65% of their mean size (0.18 eV without RPBE)", "signs": "agree"}, "in_rev-vdW-DF2": {"bonded": "O to 3 Al", "bonded_on_the_clean_face": "O to 3 Al", "bonds_to_the_slab_Å": {"O1–Al(s)": [1.81, 1.84, 1.89]}, "bader_charge_e": -1.71, "work_function_eV": {"the_layer_alone": 4.5, "with_it": 4.38}, "wavenumbers_cm-1": "339 468 656", "to_the_nearest_spectators_Å": ["O1–O(l) 2.43", "O1–O(l) 2.83", "O1–O(l) 2.92"], "structure_Å": "O1 0.00 0.00 -0.02; Al(s) -1.17 -1.46 -0.20; Al(s) -1.20 1.30 -0.50; Al(s) 1.59 -0.07 -0.87; O(l) -2.43 -0.08 -0.03; O(l) 2.20 1.59 -0.80; O(l) 0.02 -2.92 0.02"}, "notes_on_the_results": {"doubts": ["O*, with the layer, moves an atom of the slab by about 1.99 Å, so it doesn't simply lie on the face as that was cut."]}, "run_times": ["a search for a fragment's layers with the learned potential PET-MAD (120 atoms): 2,505 s on 16 vCPUs (AMD EPYC).", "anneals by molecular dynamics, and relaxations with a learned potential, and not DFT (104 atoms): 102 s on one shared H100.", "relaxations with a learned potential, and not DFT, 2 runs (104 to 105 atoms): 1 s each on one shared H100.", "rev-vdW-DF2 relaxation of a slab in our DFT code, 8 runs (104 to 105 atoms): 109 to 140 s each on 16 vCPUs (AMD EPYC).", "rev-vdW-DF2 single point on a slab in our DFT code, with a search for lower electronic states, 3 runs (104 to 105 atoms): 130 to 755 s each on 16 vCPUs (AMD EPYC, Intel Xeon).", "a search for a fragment's poses with the learned potential PET-MAD (89 atoms): 74 s on 16 vCPUs (AMD EPYC).", "a search for a fragment's poses among spectators with the learned potential PET-MAD (105 atoms): 553 s on 16 vCPUs (Intel Xeon).", "r²SCAN+rVV10 single point on a slab in our DFT code, with a search for lower electronic states, 2 runs (104 to 105 atoms): 146 to 175 s each on 16 vCPUs (AMD EPYC).", "optB88-vdW single point on a slab in our DFT code, with a search for lower electronic states, 2 runs (104 to 105 atoms): 37 to 73 s each on 16 vCPUs (AMD EPYC, Intel Xeon).", "RPBE single point on a slab in our DFT code, with a search for lower electronic states, 2 runs (104 to 105 atoms): 32 to 39 s each on 16 vCPUs (AMD EPYC).", "rev-vdW-DF2 force constants of an adsorbate by finite differences in our DFT code (105 atoms): 189 s on 16 vCPUs (AMD EPYC)."]}